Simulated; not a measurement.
{"formula": "Zr4C2Sb", "space_group": "Cmcm", "property": "Mössbauer parameters", "of": {"nucleus": "121Sb"}, "method": {"name": "r²SCAN", "program": "dft", "known_error": "In our tests its isomer shifts missed 16 measured ones by 0.5 mm/s on average, and its quadrupole couplings missed 83 measured ones of various elements, three of them Sb's, by 10% in the median."}, "notes": ["The parameters are for atoms at rest. Velocities are for the γ ray of 37.13 keV. The coupling is eQVzz, for the ground level's tabulated quadrupole moment Q of −543 mb (Stone, IAEA, INDC(NDS)-0833, 2021).", "The isomer shift is against InSb, from the density at the nucleus by a straight line that is fitted to the measured shifts of 16 sites. In our tests that line put InSb itself at +0.47 mm/s, and not at zero. How well it ranks similar crystals hasn't been tested.", "Spin–orbit coupling is left out, which can move the gradients at and beside Sb. In our tests it moved some heavy elements' by next to nothing, and Bi's in Bi₂Se₃ by over half."], "values": {"sites": {"Sb": {"isomer_shift_mm_per_s": 1.85, "quadrupole_coupling_mm_per_s": 4.11, "Vzz_1e21_V_per_m2": -9.37, "asymmetry": 0.44, "Vzz_axis": "along a"}}}, "structure": {"cell": {"a": 3.544, "b": 11.363, "c": 12.029}, "sites": [["Zr", "4a", 0, 0, 0], ["Zr", "4c", 0, 0.4143, 0.25], ["Zr", "8f", 0, 0.2604, 0.6022], ["C", "8f", 0, 0.3648, 0.0618], ["Sb", "4c", 0, 0.108, 0.25]], "relaxed_in": "r²SCAN", "starting_structure": "a calculated one from the Alexandria database"}, "ground_state": {"method": "r²SCAN", "program": "dft", "energy_above_hull_meV_per_atom": 68, "magnetic_order": "none"}, "notes_on_the_results": {"notes": ["By Löwdin's projections, Sb's valence shell holds 1.47 s and 3.77 p electrons, of which the p orbital along the axis of Vzz holds 1.27 electrons, and the two across it 1.25 each on average. These counts move charge from anions to cations, so they compare only between sites with like neighbours, and to about 0.03 electron. In our tests an imbalance of under 0.2 electron followed the gradient poorly. In a few test crystals an s electron was worth about −19 mm/s of shift, and a p electron +1."]}, "run_times": {"this_property": ["r²SCAN single point with electric field gradients, 2 runs (14 atoms): 12 s (768 k-points) and 16 s (384 k-points) on 16 vCPUs.", "r²SCAN single point (14 atoms, 384 k-points): 19 s on 16 vCPUs (Intel Xeon).", "Together these used 13 vCPU-minutes."]}}